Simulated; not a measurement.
{"formula": "TaI2Cl3", "space_group": "P-1", "property": "point defect", "of": {"defect": "Mo on Ta's site"}, "method": {"name": "r²SCAN+rVV10 supercell at one k-point, searched from several starting structures in PBEsol, corrected for its size, and set against HSE06's band edges", "program": "VASP 6.6.1, with our DFT code for the band edges and the permittivity, and pydefect 0.10.1 for the correction"}, "notes": ["Charges from +1 to −3 were calculated, in a supercell of 48 atoms whose images lie 12.0 Å apart. There, at one mean-value k-point, away from Γ, VASP relaxed 23 defect structures with PBEsol, and then, with r²SCAN+rVV10, the best at each charge that the defect held. A relaxation stops, often at its first step in the second functional, once it is predicted to gain under 4 meV more in the first or 8 meV in the second, and that gain is counted. One that runs out of steps may have up to 50 meV left. The size correction (after Kumagai and Oba) uses a static permittivity of 4.9 to 8.1 by axis.", "Where Mo has a partly filled d or f shell, its levels are less sure, since r²SCAN misplaces such a shell.", "The remaining notes are on the crystal's structure and ground state.", "With spin–orbit coupling a gap in r²SCAN+rVV10 is usually too narrow, so it needn't be nearer the real one than the gap without."], "caution": "Some of these results are doubtful; see the notes after them.", "values": {"host_band_gap_eV": 2.44, "stable_charges": [1, 0, -1], "transition_levels": [{"charges": "+1/0", "above_valence_band_eV": 0.48, "below_conduction_band_eV": 1.96}, {"charges": "0/-1", "above_valence_band_eV": 1.56, "below_conduction_band_eV": 0.88}], "formation_energy_with_fermi_level_at_valence_band_top_eV": {"+1": 1.47, "0": 1.96, "-1": 3.52, "-2": 6.17}, "formation_energy_with_fermi_level_in_mid_gap_eV": 1.96, "growth_for_these_energies": {"chemical_potentials_from_elements_at_0_K_eV": {"Mo": -0.68, "Ta": -1.59}, "in_equilibrium_with": ["the phases into which the crystal would decompose, in its place", "solid TaCl₅ from the Materials Project", "solid TaI₅ from the Materials Project", "solid MoI₂ from the Materials Project", "solid TaI₂Cl₂ from the Materials Project"]}, "unpaired_electrons": {"+1": 0, "0": 1, "-1": 2}, "capture_of_a_carrier": {"charge_before": -1, "captures": "hole", "zero_phonon_line_eV": 1.56, "relaxation_energy_eV": 0.26, "mean_phonon_energy_meV": 28, "huang_rhys_factor": 9.1, "classical_barrier_to_nonradiative_capture_eV": 1.66, "emission_peak_if_radiative_eV": 1.3, "emission_width_at_300_K_eV": 0.28}}, "structure": {"cell": {"a": 6.223, "b": 6.971, "c": 10.429, "alpha": 109.41, "beta": 91.84, "gamma": 112.48}, "sites": [["Ta", "2i", 0.1092, 0.2384, 0.2195], ["I", "2i", 0.2911, 0.1741, 0.9622], ["I", "2i", 0.4962, 0.6072, 0.3456], ["Cl", "2i", 0.0983, 0.783, 0.6057], ["Cl", "2i", 0.0779, 0.5803, 0.8567], ["Cl", "2i", 0.2706, 0.0045, 0.2522]], "relaxed_in": "r²SCAN+rVV10", "starting_structure": "a calculated one from the Open Quantum Materials Database"}, "ground_state": {"method": "r²SCAN+rVV10", "program": "our DFT code", "energy_above_hull_meV_per_atom": 15, "magnetic_order": "none"}, "notes_on_the_results": {"notes": ["Aligned by the mean electrostatic potential, HSE06's valence-band top lies 0.35 eV below r²SCAN+rVV10's, and its conduction-band bottom 0.25 eV above r²SCAN+rVV10's, whose gap is 1.85 eV with the supercell's settings. These values leave out spin–orbit coupling, which narrows the ground state's gap by 0.23 eV. Unless it is said below, a deep level stays put while those edges move, so its depth changes by that edge's shift.", "At a charge of +1, it has 3 Cl at 2.26 to 2.29 Å and 3 I at 2.58 to 2.90 Å, where Ta had 3 Cl at 2.28 to 2.32 Å and 3 I at 2.64 to 2.94 Å. At a charge of 0, with one unpaired electron and 84% of the atoms' spin on one Mo, it has 3 Cl at 2.28 Å and 3 I at 2.63 to 2.90 Å, where Ta had 3 Cl at 2.28 to 2.32 Å and 3 I at 2.64 to 2.94 Å. At a charge of −1, with two unpaired electrons and 91% of the atoms' spin on one Mo, it has 3 Cl at 2.29 to 2.33 Å and 3 I at 2.72 to 2.93 Å, where Ta had 3 Cl at 2.28 to 2.32 Å and 3 I at 2.64 to 2.94 Å.", "By these energies the crystal can't form from Cl₂ and I₂ at 1000 K and 1 bar (−1.20 eV for Cl and −1.06 eV for I), so, of the growths that its competing phases allow, the one that needs the least of those gases is taken, whether or not it is the best. These energies put the crystal 15 meV per atom above its competing phases of other formulas, which is within the functional's error, so it is taken as level with them, which narrows the chemical potentials' range or fixes them.", "At a charge of −1 the defect can capture a hole from the valence-band top, which frees 1.56 eV. The atoms then move, by 2.5 amu^½ Å in mass-weighted distance, and give 0.26 eV to phonons, so the emission peaks at 1.30 eV. Of that relaxation, 0.11 eV is the correction for the cell's size, mostly for the ions' polarisation beyond it. The motion and its forces are only those within the cell. By the forces that set off that motion, the phonons' mean energy is 28 meV, and so the Huang–Rhys factor is 9.1. That makes the band 0.20 eV wide at half its height in the cold, and 0.28 eV at 300 K. The two states' parabolas cross 1.7 eV up, which is the classical barrier to capture without light. Any error in HSE06's gap passes into these energies. Stiff modes rule the phonons' mean energy, so the Huang–Rhys factor is a lower bound. This isn't the light of a transition within Mo's own d or f shells, which wasn't calculated. The hole is taken from its band's edge, though by this method it first traps itself in this crystal, by 0.36 eV, which would lower the zero-phonon line by as much. In our tests in GaN, this method's emission peaks were 0.15 to 0.9 eV too low.", "With the Fermi level at the valence-band top, the formation energy is 10.51 eV at a charge of −3. By these runs that charge is never stable, and in a larger cell the defect may not keep it.", "By this method, the last hole at a charge of +1 is bound hardly more deeply, if at all, than one that traps itself in the perfect crystal, which gains 0.36 eV with its self-interaction avoided. So it may belong or pass to the host, and that charge may not be stable. Each charge's spin was chosen at a k-point that splits degenerate levels, and in PBEsol unless another came close there, so a higher one may be the true one. Only the nearest neighbours are listed, so longer bonds may be left out. HSE06 often makes so wide a gap too narrow, by a few tenths of an eV or, in the widest, by over 2 eV, so levels may lie further from one edge or both than is given, and one just inside the true gap may be missed. The edges' error also passes into the formation energies of charged states, and of those with a shallow or localised carrier.", "The remaining notes are on the crystal's structure and ground state.", "The crystal's relaxation moved far from the starting structure.", "In our tests on crystals of molecules, so narrow a gap in r²SCAN+rVV10 was typically 25 to 40% narrower than HSE06's."], "on_the_method": {"known_error": "Twenty donors' levels were 0.15 eV from measured ones on average, but the seven deeper than 0.1 eV were 0.4 off and the worst 1.4; formation energies were 0.5 eV off for Schottky and Frenkel pairs, nearly all in halides, and a like calculation of neutral oxygen vacancies was 0.8 eV off."}}, "run_times": {"this_property": ["Our DFT code, r²SCAN single point (12 atoms, 24 k-points): 11 s on 4 vCPUs (Intel Xeon).", "Our DFT code, r²SCAN single point (12 atoms, 120 k-points): 15 s on 16 vCPUs (Intel Xeon).", "Our DFT code, r²SCAN single point with band energies, 2 runs (12 atoms, 24 k-points): 10 s (bands at 38 k-points) and 11 s (bands at 77 k-points) on 16 vCPUs (Intel Xeon).", "Our DFT code, r²SCAN single point with band energies, 2 runs (12 atoms): 17 s (24 k-points, bands at 15 k-points) and 36 s (60 k-points, bands at 4 k-points) on 4 vCPUs (Intel Xeon).", "Our DFT code, HSE06 single point with band energies (12 atoms, 24 k-points, bands at 3 k-points): 4.4 min on 16 vCPUs (Intel Xeon).", "Our DFT code, r²SCAN DFPT Γ-point phonons, permittivity and Born charges with their ground state (12 atoms, 48 k-points, further k-points of its own for the field's response): 78 s on 16 vCPUs (Intel Xeon).", "pydefect, finite-size charge corrections, 26 runs: 1 to 3 s each on 4 vCPUs, summing to 53 s.", "Its runs, timed or not, include those on the perfect crystal, and any on an element, but not those behind its hull of competing phases."]}}